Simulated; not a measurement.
{"reaction": "[Hf(OH)₂(H₂O)₆]²⁺ + C₂H₅NO₂ ⇌ [Hf(C₂H₄NO₂)(OH)(H₂O)₄]²⁺ + 3 H₂O", "what": "Exchange of hydroxide, oxide or water for C₂H₅NO₂, to give Hf(IV) with 1 × acetohydroxamate, at a net charge of +2", "ligand": {"name": "acetohydroxamate", "as_a_neutral_molecule": "C₂H₅NO₂", "SMILES_without_its_movable_protons,_and_with_its_donors_numbered": "CC(=[O:1])[N-:3][O-:2]"}, "about": "An equilibrium in water at 25 °C and infinite dilution, of the sort that decides what wet etches, cleans and polishes dissolve and keep in solution. A complex here has one central atom, and is given in its lowest form found, with whatever number of bound waters that has. Ions and ligands are crossed to fill series, so many of these species would really precipitate, polymerise or react further, or form too slowly to be seen, and none of that is considered.", "series": ["Exchange of hydroxide, oxide or water for C₂H₅NO₂, to give M(IV) with 1 × acetohydroxamate, at a net charge of +2", "Exchange of hydroxide, oxide or water for L, with a charge of 0, to give Hf(IV) with 1 × L, at a net charge of +2", "Exchange of hydroxide, oxide or water for C₂H₅NO₂, to give Hf(IV) with n × acetohydroxamate, at a net charge of +2", "Exchange of hydroxide, oxide or water for C₂H₅NO₂, to give Hf(IV) with 1 × acetohydroxamate, at a net charge of q"], "method": {"solvent": "There are two models of the water, both inside a continuum. The fuller one gives each solute 12 explicit outer waters, beyond any that are bound to its centre. The other has no outer waters. The continuum has no hydrogen bonds, and hydrates small or highly charged ions too weakly, so without outer waters a reaction that neutralises charge is often too favourable by many powers of ten.", "structures": "The learned potential OrbMol-v2, with a cheap continuum and corrections from DFT, searched the number of bound waters, the donors, the protons' places, the shape and the conformation. The lowest forms were then relaxed in B3LYP-D4 by PySCF, in C-PCM water with SMD's radii, with def2-SVP on H to F, def2-TZVP on heavier atoms (less the main groups' f functions), and diffuse functions on N, chalcogens and halogens. They were ranked by their free energy in ωB97M-V, the main method, less 8 kJ/mol for each bound water, which is our estimate of its gain from outer waters. The lowest was given outer waters, as were any close second and any likely form with one or two more bound waters, which may last only among outer ones. The lowest of those was then taken, by that method and the potential's vibrations, or by DFT's own where those were in doubt. It's used in every method. The model with no outer waters uses the form from which that cluster was begun, which needn't be its own lowest. Except under its clusters, a species is described below as it is with no outer waters.", "outer_waters": "The learned potential searched about 250 arrangements of the outer waters on that form, and B3LYP-D4 relaxed the whole of the likeliest cluster in which the solute keeps its protons and ligands. Its vibrations are from one-sided differences of DFT's forces, less the potential's estimate of their anharmonic error. A solute X has the chemical potential of X(H₂O)₁₂, less that of (H₂O)₁₂ at a twelfth of the liquid's concentration. One minimum so stands for the liquid's many arrangements. Bound waters may come off as it relaxes, which leaves more than 12 outer ones, and those further ones are subtracted at water's own chemical potential. The solute's conformation isn't searched again among the waters, so it may keep an inner hydrogen bond that they would really open. A free ligand, or an ion with only water's ligands, usually has the mean of two or three independent searches. Any CCSD(T) value with outer waters is ωB97M-V's, plus what CCSD(T) changes in the reaction without them, in which each proton is for this counted as H₃O⁺ less H₂O. There is none if a species has another form among the waters.", "free_energies": "All methods share the terms for nuclear motion: a rigid rotor with B3LYP-D4's unscaled harmonic vibrations, from differences of its forces, with Grimme's free-rotor entropy for modes under about 100 cm⁻¹. Small imaginary wavenumbers, which waters' nearly free turns often give, count as real. The terms include the spin's multiplicity and the symmetry number, which for a complex and its clusters is that of its donors on the nearest ideal polyhedron, halved if it's chiral and its ligand isn't. A linear complex has the whole molecule's, if that is larger. Other forms, conformers and orbital degeneracy aren't counted. Solutes are at 1 mol/L, and water is the pure liquid.", "stand_ins": "So it searched again, with a closed-shell element standing in for the centre, for the outer waters of [Hf(OH)₂(H₂O)₆]²⁺, and for the outer waters of [Hf(C₂H₄NO₂)(OH)(H₂O)₄]²⁺. DFT relaxed both results with the real element, and the second was taken if it was clearly lower or a new form.", "energies": "Final energies are single points by PySCF, in the def2-TZVPD basis with density fitting, in SMD's continuum of water at 25 °C, with SMD18's radii for Br and I and at least 2 Å for each metal. Elements past Kr have def2's scalar-relativistic core potentials, and there is no other relativity, no spin–orbit coupling and no counterpoise correction. The second continuum is C-PCM, with 1.2 times the van der Waals radii (1.32 Å for H, and at least 2.4 Å for metals) and no surface tensions. The values in a vacuum are on the same structures. There most ions with two or more negative charges don't bind their last electrons, which only the basis holds in. CCSD(T) is a composite estimate of its basis limit in a vacuum, with ωB97M-V's solvation energy added: Hartree–Fock in quadruple zeta, MP2's correlation extrapolated from triple and quadruple zeta (both by PySCF), and Psi4's DLPNO-CCSD(T) less its local MP2 in triple zeta, with its normal cut-offs, but for a tight one on pairs and looser ones on triples. The bases are jun-cc-pV(n+d)Z for H, B to F and Al to Cl, cc-pwCVnZ for the d block, and aug-cc-pwCVnZ less its highest diffuse shell for the heavier p block, with core potentials from Cu on. The d block's outer cores and the heavier p block's d shells are correlated, and other cores are frozen. On 14 small reactions of ours, the local approximation was 0.014 eV (0.6% of their mean size) from canonical CCSD(T) on average, and at most 0.04 eV (3%), and bound every complex a little too weakly.", "water": "With outer waters, a water molecule's chemical potential is the step from (H₂O)₁₂ to (H₂O)₁₃, by the means of about 16 searches of each. Without them, it's that of one molecule in the continuum, at 55.34 mol/L.", "properties": "Charges, spins and Wiberg's bond orders are of ωB97M-V's orbitals in SMD, in intrinsic atomic orbitals that are built on the free atoms' Hartree–Fock orbitals. The frontier levels are that calculation's too, where the lowest empty one is often a diffuse state, and the dipole is about the centre of mass.", "tests": "Of 464 species that were searched again with twice the starts, 13 came out over 14 kJ/mol lower with outer waters, which is 2.5 powers of ten in a constant, and 13 as much higher. The largest fall was 25 kJ/mol. Of 925 searches of outer waters on ions that had several, 1 ended over 25 kJ/mol above their middle one, or the lower of two. Such a stray is left out, but wouldn't be noticed in a complex with a ligand, which nearly always has only one. In 189 reactions with no outer waters, ωB97M-V/def2-QZVPPD was 2.9 kJ/mol from the main method on average (4.2% of their free energies' mean size). In 189 reactions with no outer waters, ωB97M-V by Psi4 was 0.9 kJ/mol from the main method on average (1.3% of their free energies' mean size).", "runs": "The runs below include those on rival forms, whose warnings needn't apply to the forms that are used."}, "results": [{"model": "with 12 outer waters", "equation": "[Hf(OH)₂(H₂O)₆]²⁺ + C₂H₅NO₂ ⇌ [Hf(C₂H₄NO₂)(OH)(H₂O)₄]²⁺ + 3 H₂O", "known_error": "We found too few measured constants of this sort to check it. As a rough guide, this is the check of our binding constants. Against 553 binding constants that were measured, or follow from measured constants, ωB97M-V's values with 12 outer waters were 2.5 powers of ten off on average (50% of their mean size), with a mean error of +1.8.", "scatter": "Independent searches of one solute's outer waters scatter by about 6 kJ/mol, which here is a standard deviation of about 1.4 in the value.", "log₁₀ K of exchange": {"ωB97M-V": 8.5, "PBE0-D3(BJ)": 10.9, "r²SCAN-D4": 8.8, "CCSD(T)": 10.6}, "agreement": "The 4 methods agree in sign, and span 2.4, or 28% of ωB97M-V's value. They share the structures and the model of the water, whose errors aren't in that spread."}, {"model": "with no outer waters", "equation": "[Hf(OH)₂(H₂O)₆]²⁺ + C₂H₅NO₂ ⇌ [Hf(C₂H₄NO₂)(OH)(H₂O)₄]²⁺ + 3 H₂O", "known_error": "We found too few measured constants of this sort to check it. As a rough guide, this is the check of our binding constants. Against 553 binding constants that were measured, or follow from measured constants, ωB97M-V's values with no outer waters were 9.3 powers of ten off on average (185% of their mean size), with a mean error of +9.3.", "log₁₀ K of exchange": {"ωB97M-V": 12.2, "PBE0-D3(BJ)": 13.6, "r²SCAN-D4": 11.6, "LC-ωPBE-D3(BJ)": 14.0, "CCSD(T)": 14.3}, "agreement": "The 5 methods agree in sign, and span 2.7, or 22% of ωB97M-V's value. They share the structures and the model of the water, whose errors aren't in that spread.", "in_another_continuum": {"ωB97M-V in C-PCM": 12.4}}], "free_energy's_parts_kJ_per_mol": {"ωB97M-V energy in a vacuum": -52.2, "ωB97M-V SMD solvation": 34.4, "B3LYP-D4 nuclear motion, with spin and symmetry": -51.6, "total with no outer waters": -69.4, "ωB97M-V change to the model with outer waters": 21.0, "total with 12 outer waters": -48.4}, "species": [{"species": "[Hf(OH)₂(H₂O)₆]²⁺", "spin": "singlet", "coordination_number": 8, "shape": "dodecahedral", "bonds_to_the_centre": [{"donor": "OH", "B3LYP-D4_lengths_Å": [2.014, 2.015], "ωB97M-V_bond_orders": [0.83, 0.83]}, {"donor": "H₂O", "B3LYP-D4_lengths_Å": [2.299, 2.301, 2.313, 2.314, 2.368, 2.37], "ωB97M-V_bond_orders": [0.34, 0.34, 0.34, 0.34, 0.3, 0.3]}], "ωB97M-V_charges_e": {"Hf": 1.75, "H₂O, on average": 0.2, "OH, on average": -0.47}, "most_positive_proton": {"on": "O", "ωB97M-V_charge_e": 0.444, "B3LYP-D4_bond_length_Å": 0.971}, "ωB97M-V_levels_eV": {"highest filled": -10.858, "lowest empty": 0.367}, "ωB97M-V_dipole_D": 13.22, "ωB97M-V_SMD_solvation_energy_kJ_per_mol": -984.5, "CCSD_T1_diagnostic": 0.013, "B3LYP-D4_zero_point_energy_kJ_per_mol": 460.3, "symmetry_number": 1.0, "searched": {"relaxations by the learned potential": 264, "constitutions ranked by DFT": 10, "forms that DFT began to relax": 6}, "other_forms": [{"form": "[Hf(OH)₂(H₂O)₅]²⁺", "spin": "singlet", "shape": "pentagonal bipyramidal", "donors": {"H₂O": 5, "OH": 2}, "free_energy_above_it_with_no_outer_waters_kJ_per_mol": {"ωB97M-V": -10.1, "PBE0-D3(BJ)": -17.0, "r²SCAN-D4": -9.5, "LC-ωPBE-D3(BJ)": -16.7}}, {"form": "[Hf(OH)₂(H₂O)₄]²⁺", "spin": "singlet", "shape": "octahedral", "donors": {"OH": 2, "H₂O": 4}, "free_energy_above_it_with_no_outer_waters_kJ_per_mol": {"ωB97M-V": -8.2, "PBE0-D3(BJ)": -18.9, "r²SCAN-D4": -3.6, "LC-ωPBE-D3(BJ)": -21.2}}], "forms_compared_with_outer_waters": {"about": "Each is from its own search, and as DFT left it. Their free energies are by ωB97M-V and the learned potential's vibrations, and are unsure by about 10 kJ/mol. ", "forms": [{"form": "[Hf(OH)₂(H₂O)₆]²⁺", "spin": "singlet", "shape": "dodecahedral", "donors": {"H₂O": 6, "OH": 2}, "free_energy_kJ_per_mol": 0}, {"form": "[Hf(OH)₂(H₂O)₅]²⁺", "spin": "singlet", "shape": "capped trigonal prismatic", "donors": {"H₂O": 5, "OH": 2}, "free_energy_kJ_per_mol": 2}]}, "its_clusters_with_outer_waters": [{"hydrogen_bonds_given_to_the_outer_waters": 8, "hydrogen_bonds_taken_from_them": 2, "ωB97M-V_charge_on_them_e": 0.48, "B3LYP-D4_bonds_to_the_centre_Å": {"OH": [2.056, 2.064], "H₂O": [2.227, 2.276, 2.305, 2.316, 2.347, 2.364]}, "ωB97M-V_chemical_potential_less_that_with_no_outer_waters_kJ_per_mol": -42.9}, {"hydrogen_bonds_given_to_the_outer_waters": 10, "hydrogen_bonds_taken_from_them": 3, "ωB97M-V_charge_on_them_e": 0.54, "B3LYP-D4_bonds_to_the_centre_Å": {"OH": [2.065, 2.069], "H₂O": [2.242, 2.246, 2.3, 2.319, 2.34, 2.371]}, "ωB97M-V_chemical_potential_less_that_with_no_outer_waters_kJ_per_mol": -46.0}]}, {"species": "C₂H₅NO₂", "spin": "singlet", "the_ligands'_movable_protons_are_on": {"amide N": 1, "O on N": 1}, "most_positive_proton": {"on": "O", "ωB97M-V_charge_e": 0.414, "B3LYP-D4_bond_length_Å": 0.982}, "ωB97M-V_most_negative_donor's_charge_e": -0.68, "ωB97M-V_levels_eV": {"highest filled": -9.437, "lowest empty": 1.103}, "ωB97M-V_dipole_D": 4.94, "ωB97M-V_SMD_solvation_energy_kJ_per_mol": -39.8, "CCSD_T1_diagnostic": 0.0153, "B3LYP-D4_zero_point_energy_kJ_per_mol": 201.1, "symmetry_number": 1, "searched": {"relaxations by the learned potential": 132, "constitutions ranked by DFT": 3, "forms that DFT began to relax": 4}, "its_clusters_with_outer_waters": [{"hydrogen_bonds_given_to_the_outer_waters": 2, "hydrogen_bonds_taken_from_them": 3, "ωB97M-V_charge_on_them_e": -0.04, "ωB97M-V_chemical_potential_less_that_with_no_outer_waters_kJ_per_mol": 6.0}, {"hydrogen_bonds_given_to_the_outer_waters": 2, "hydrogen_bonds_taken_from_them": 3, "ωB97M-V_charge_on_them_e": 0.0, "ωB97M-V_chemical_potential_less_that_with_no_outer_waters_kJ_per_mol": 9.5}, {"hydrogen_bonds_given_to_the_outer_waters": 2, "hydrogen_bonds_taken_from_them": 3, "ωB97M-V_charge_on_them_e": -0.02, "ωB97M-V_chemical_potential_less_that_with_no_outer_waters_kJ_per_mol": 3.8}]}, {"species": "[Hf(C₂H₄NO₂)(OH)(H₂O)₄]²⁺", "spin": "singlet", "coordination_number": 7, "shape": "pentagonal bipyramidal", "opposite_each_other": ["H₂O and OH"], "bonds_to_the_centre": [{"donor": "O on N of C₂H₄NO₂", "B3LYP-D4_lengths_Å": [2.121], "ωB97M-V_bond_orders": [0.61]}, {"donor": "carbonyl O of C₂H₄NO₂", "B3LYP-D4_lengths_Å": [2.176], "ωB97M-V_bond_orders": [0.49]}, {"donor": "OH", "B3LYP-D4_lengths_Å": [1.928], "ωB97M-V_bond_orders": [1.05]}, {"donor": "H₂O", "B3LYP-D4_lengths_Å": [2.245, 2.247, 2.262, 2.292], "ωB97M-V_bond_orders": [0.39, 0.39, 0.34, 0.34]}], "ωB97M-V_charges_e": {"Hf": 1.74, "C₂H₄NO₂": -0.28, "H₂O, on average": 0.22, "OH": -0.35}, "the_ligands'_movable_protons_are_on": {"amide N": 1}, "most_positive_proton": {"on": "O", "ωB97M-V_charge_e": 0.45, "B3LYP-D4_bond_length_Å": 0.972}, "ωB97M-V_levels_eV": {"highest filled": -9.601, "lowest empty": 0.4}, "ωB97M-V_dipole_D": 12.48, "ωB97M-V_SMD_solvation_energy_kJ_per_mol": -897.6, "CCSD_T1_diagnostic": 0.0153, "B3LYP-D4_zero_point_energy_kJ_per_mol": 468.1, "symmetry_number": 0.5, "searched": {"relaxations by the learned potential": 176, "constitutions ranked by DFT": 32, "forms that DFT began to relax": 9}, "other_forms": [{"form": "[Hf(C₂H₄NO₂)(OH)(H₂O)₅]²⁺", "spin": "singlet", "shape": "dodecahedral", "donors": {"carbonyl O of C₂H₄NO₂": 1, "O on N of C₂H₄NO₂": 1, "H₂O": 5, "OH": 1}, "the_ligands'_movable_protons_are_on": {"amide N": 1}, "free_energy_above_it_with_no_outer_waters_kJ_per_mol": {"ωB97M-V": 14.9, "PBE0-D3(BJ)": 22.1, "r²SCAN-D4": 14.3, "LC-ωPBE-D3(BJ)": 22.1}}], "B3LYP-D4_harmonic_wavenumbers_cm⁻¹": "23 61 83 105 108 126 131 147 152 161 171 179 183 195 219 229 235 241 247 273 282 285 301 305 326 351 362 366 386 445 523 543 551 586 605 614 634 646 692 1003 1033 1040 1146 1325 1368 1412 1426 1530 1547 1563 1568 1572 1647 3049 3134 3166 3559 3734 3735 3737 3738 3812 3812 3815 3819 3904", "B3LYP-D4_atoms_Å": "Hf 0.000 0.000 0.000; C 2.662 -2.696 -2.324; C 1.875 -1.958 -1.301; O 1.111 -0.971 -1.598; N 1.924 -2.286 -0.030; O 1.176 -1.557 0.832; H 1.972 -3.107 -3.077; H 3.248 -3.508 -1.875; H 3.336 -1.989 -2.833; O -0.314 -0.076 2.224; O 1.700 1.411 0.488; O -1.665 -0.893 -0.381; O -0.064 1.301 -1.829; O -1.233 1.834 0.610; H 2.481 -3.046 0.362; H -0.639 0.708 2.697; H 0.330 -0.526 2.795; H 1.660 2.361 0.291; H 2.180 1.316 1.328; H -2.572 -1.180 -0.524; H 0.601 1.164 -2.525; H -0.247 2.254 -1.781; H -2.075 1.982 0.148; H -0.794 2.700 0.673", "forms_compared_with_outer_waters": {"about": "Each is from its own search, and as DFT left it. Their free energies are by ωB97M-V and the learned potential's vibrations, and are unsure by about 10 kJ/mol. ", "forms": [{"form": "[Hf(C₂H₄NO₂)(OH)(H₂O)₄]²⁺", "spin": "singlet", "shape": "pentagonal bipyramidal", "donors": {"carbonyl O of C₂H₄NO₂": 1, "O on N of C₂H₄NO₂": 1, "H₂O": 4, "OH": 1}, "the_ligands'_movable_protons_are_on": {"amide N": 1}, "free_energy_kJ_per_mol": 0}, {"form": "[Hf(C₂H₄NO₂)(OH)(H₂O)₅]²⁺", "spin": "singlet", "shape": "dodecahedral", "donors": {"carbonyl O of C₂H₄NO₂": 1, "O on N of C₂H₄NO₂": 1, "H₂O": 5, "OH": 1}, "the_ligands'_movable_protons_are_on": {"amide N": 1}, "free_energy_kJ_per_mol": 8}]}, "its_clusters_with_outer_waters": [{"hydrogen_bonds_given_to_the_outer_waters": 8, "hydrogen_bonds_taken_from_them": 3, "ωB97M-V_charge_on_them_e": 0.55, "B3LYP-D4_bonds_to_the_centre_Å": {"O on N of C₂H₄NO₂": [2.173], "carbonyl O of C₂H₄NO₂": [2.221], "OH": [1.945], "H₂O": [2.2, 2.207, 2.237, 2.245]}, "ωB97M-V_chemical_potential_less_that_with_no_outer_waters_kJ_per_mol": -44.1}], "the_first_cluster's_B3LYP-D4_atoms_Å": "Hf 0.000 0.000 0.000; C 2.537 -2.576 -2.658; C 1.830 -1.892 -1.539; O 1.118 -0.843 -1.724; N 1.920 -2.342 -0.312; O 1.247 -1.655 0.655; H 1.797 -2.883 -3.413; H 3.097 -3.452 -2.308; H 3.227 -1.860 -3.131; O -0.156 -0.090 2.192; O 1.707 1.347 0.381; O -1.586 -1.072 -0.349; O -0.242 1.371 -1.751; O -1.349 1.695 0.587; H 2.382 -3.214 0.008; H -0.049 0.774 2.691; H 0.141 -0.805 2.811; H 1.794 2.271 0.032; H 2.140 1.361 1.283; H -2.438 -1.482 -0.517; H 0.496 1.498 -2.417; H -0.664 2.228 -1.590; H -2.055 1.504 1.271; H -0.931 2.558 0.854; O 2.992 -1.276 2.763; H 2.430 -1.421 1.964; H 3.800 -1.793 2.624; O -0.154 3.944 1.430; H -0.647 4.778 1.462; H 0.648 4.108 0.876; O 2.813 1.449 2.802; H 2.988 0.484 2.912; H 1.999 1.646 3.310; O 2.117 3.951 -0.055; H 2.336 4.445 -0.859; H 2.913 3.987 0.539; O 2.586 -4.686 1.115; H 1.758 -4.500 1.617; H 3.300 -4.588 1.762; O 1.788 1.306 -3.440; H 1.927 0.416 -3.062; H 2.566 1.819 -3.171; O -2.205 1.997 4.891; H -2.606 2.790 5.282; H -2.267 1.318 5.582; O 0.205 2.166 3.537; H -0.586 2.187 4.121; H 0.075 2.888 2.881; O 0.127 -3.781 2.118; H 0.313 -3.007 1.544; H 0.205 -3.386 3.008; O 4.062 3.731 1.814; H 4.963 3.546 1.509; H 3.743 2.887 2.207; O -3.256 1.278 2.399; H -2.920 1.492 3.300; H -3.515 0.344 2.443; O 0.688 -1.855 4.089; H 0.554 -1.538 4.995; H 1.642 -1.725 3.886"}], "run_times": ["a search by a learned potential (OrbMol-v2, with a cheap continuum), with single points by B3LYP-D4 in C-PCM water in PySCF, 3 runs (3 to 23 atoms): 18 to 233 s each on 8 vCPUs (AMD EPYC).", "relaxation of the likeliest forms by B3LYP-D4 in C-PCM water, in PySCF (23 atoms): 755 s on 8 vCPUs (AMD EPYC).", "a search by a learned potential (OrbMol-v2, with a cheap continuum), with single points and forces by B3LYP-D4 in C-PCM water in PySCF, 2 runs (26 to 30 atoms): 287 to 1,244 s each on 8 vCPUs (AMD EPYC, Intel Xeon).", "relaxation of the likeliest forms by B3LYP-D4 in C-PCM water, in PySCF, 2 runs (3 to 10 atoms): 17 to 96 s each on 4 vCPUs (AMD EPYC).", "vibrations by B3LYP-D4 in C-PCM water, in PySCF, 2 runs (3 to 10 atoms): 5 to 99 s each on 4 vCPUs (AMD EPYC).", "def2-TZVPD single points in PySCF, in four functionals in SMD water, and in ωB97M-V also in C-PCM and a vacuum, 11 runs (3 to 27 atoms): 11 to 1,440 s each on 4 vCPUs (AMD EPYC).", "vibrations by B3LYP-D4 in C-PCM water, in PySCF, 5 runs (17 to 27 atoms): 295 to 1,159 s each on 16 vCPUs (AMD EPYC, Intel Xeon).", "a search of outer waters by a learned potential (OrbMol-v2, with a cheap continuum), 9 runs (46 to 63 atoms): 609 to 1,341 s each on 32 vCPUs (AMD EPYC, Intel Xeon).", "relaxation with outer waters by B3LYP-D4 in C-PCM water, in PySCF, 13 runs (46 to 60 atoms): 311 to 1,636 s each on 16 vCPUs (AMD EPYC, Intel Xeon).", "a search of outer waters by a learned potential (OrbMol-v2, with a cheap continuum), with a closed-shell stand-in for the centre, 6 runs (56 to 63 atoms): 1,150 to 1,821 s each on 32 vCPUs (AMD EPYC, Intel Xeon).", "def2-TZVPD single points in PySCF, in three functionals in SMD water, 5 runs (46 to 56 atoms): 587 to 1,495 s each on 16 vCPUs (AMD EPYC, Intel Xeon).", "def2-TZVPD single points in PySCF, in three functionals in SMD water, 4 runs (59 to 63 atoms): 909 to 1,282 s each on 32 vCPUs (AMD EPYC, Intel Xeon).", "vibrations with outer waters by B3LYP-D4 in C-PCM water, in PySCF, 12 runs (46 to 60 atoms): 1,559 to 3,312 s each on 32 vCPUs (AMD EPYC, Intel Xeon).", "relaxation of the likeliest forms by B3LYP-D4 in C-PCM water, in PySCF (30 atoms): 1,039 s on 16 vCPUs (AMD EPYC).", "relaxation with outer waters by B3LYP-D4 in C-PCM water, in PySCF, 2 runs (63 atoms): 873 to 1,588 s each on 32 vCPUs (AMD EPYC, Intel Xeon)."]}